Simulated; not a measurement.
{"formula": "CoP2", "space_group": "P2_1/c", "property": "the paramagnet's gap, local moments and mass enhancement, from its d electrons' repulsion", "method": {"name": "DFT+DMFT, starting from the crystal as relaxed in r²SCAN", "program": "w2dynamics 1.1.5; Quantum ESPRESSO 7.5; TRIQS 4.0.2", "settings": {"double_counting": "fixed", "bands": "pbesol", "kelvin": 600, "anion_u": true}, "run_in": "PBEsol+DMFT at 600 K with a fixed double counting", "by_quantity": ["band gap: PBEsol+DMFT at 600 K with a fixed double counting, paramagnetic"], "in_general": "Dynamical mean-field theory solves open d shells' density–density repulsion by quantum Monte Carlo, without magnetic order, spin–orbit coupling or correlations between atoms. It starts from DFT, with a fixed U lowering anions' p levels. U is from linear response (±0.5 eV), and J 70% of the atom's. Gaps are mostly within 1 eV of measurement (Fe₂O₃'s is nearly doubled), γ within about threefold. Some Mott insulators stay metallic. This calculation starts from PBEsol's bands. In our tests its gaps on r²SCAN's and PBEsol's bands differed by up to about 0.8 eV, either way. On r²SCAN's its γ was lower in 9 of 10 metals, typically by 15%, and so further below measurement in 8. On r²SCAN's bands over a third of the high-spin oxides of Mn, Fe and Co didn't settle, and so got no values. On PBEsol's, the fluoride MnF₂'s gap is 2 to 4 eV too narrow. Quantum ESPRESSO gives the bands and U. TRIQS gives the orbitals and lattice sums, and w2dynamics the Monte Carlo, which TRIQS repeats. Our own scripts run the loop, fit the self-energy, and derive gaps, masses and γ.", "caveats": ["A broad band may give none, though it holds many states. The gap is found from a self-energy that is continued from imaginary frequencies, so gaps that differ by under about 0.4 eV may differ only by noise.", "Hund's coupling, the double counting and the use of a U on anions were chosen here to suit measured gaps, masses and heat capacities, perhaps including this crystal's."]}, "notes": ["DFT+DMFT of the paramagnet at 600 K, by w2dynamics and TRIQS on Quantum ESPRESSO's PBEsol bands without spin. The p levels are lowered by a fixed U, from linear response in other compounds: 2 eV on P. The d shells have U from linear response and J at 70% of the free atom's: 8.0 and 0.88 eV for Co. The double counting is fixed at the bands' own d counts, which holds the shells near those, in place of the density's feedback."], "structure": {"cell": {"a": 5.519, "b": 5.523, "c": 5.586, "beta": 114.34}, "sites": [["Co", "4e", 0.2279, 0.0019, 0.2123], ["P", "4e", 0.1607, 0.1279, 0.8187], ["P", "4e", 0.3424, 0.6262, 0.1327]], "relaxed_in": "r²SCAN", "starting_structure": "a measured one from the Crystallography Open Database"}, "values": {"paramagnet's_state_by_DMFT_(insulator_semimetal_bad_metal_damped_metal_or_Fermi_liquid)": "insulator", "paramagnet's_gap_by_DMFT_in_eV": 0.4, "magnetic_ions'_share_of_the_states_at_the_poorer_edge_of_the_gap_by_DMFT_taken_as_0_if_there_is_no_gap_or_a_wide_band_sets_it_in_%": 0, "mass_enhancement_by_DMFT": null, "electronic_heat_capacity_coefficient_γ_by_DMFT_per_formula_unit_in_mJ/(mol_K²)": null, "paramagnet's_largest_lasting_local_moment_along_one_axis_by_DMFT_in_μB": 0.0, "largest_instantaneous_local_moment_along_one_axis_by_DMFT_in_μB": 1.33}, "notes_on_the_results": {"notes": ["The paramagnet is an insulator, with a gap of 0.4 eV, where the bands have a gap of 0.5 eV. In their nearest 0.5 eV, the main bodies of states are 47% Co d on the filled side and 49% Co d on the empty one. They begin 0.2 eV further apart than the gap's edges, so the few states that set it may be of another kind.", "Co's d shell holds 8.06 electrons with its share of the bonds (8.01 in the bands), and that number fluctuates by ±0.79. Electrons in each orbital: eg 1.34; eg 1.39; t₂g 1.83; t₂g 1.81; t₂g 1.68.", "Co's moment is 1.33 μB at any instant, as a root mean square along one axis, and 0.04 μB of that lasts rather than being screened. Its d states peak at about −1.5 and +1.2 eV from the middle of the gap. Peaks that lie over 1 eV away are rough, and may merge. A broad band may give none, though it holds many states. The gap is found from a self-energy that is continued from imaginary frequencies, so gaps that differ by under about 0.4 eV may differ only by noise."], "on_the_method": {"caveats": ["In their nearest 0.5 eV, the main bodies of states are 47% Co d on the filled side and 49% Co d on the empty one. They begin 0.2 eV further apart than the gap's edges, so the few states that set it may be of another kind."]}}, "run_times": {"this_calculation": ["Quantum ESPRESSO, DFPT@PBEsol linear-response Hubbard U with its ground state (12 atoms, 1 perturbed atom, coarse k- and q-meshes): 17 min on 16 vCPUs (Intel Xeon)."]}}